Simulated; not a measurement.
{"subject": "A step of wet etching: the Si–H bond of Si(OSiH₃)₂(SiH₃)–H, attacked in water by NH₂O⁻, with 3 further water molecules", "context": "The cluster is a free molecule that stands for one site of silicon's native oxide, with no lattice to hold it. The etchant is met in alkalis with hydroxylamine. Clusters and etchants are crossed systematically, so this needn't be a workable etch, and one step's rate isn't a film's etch rate.", "cluster_smiles": "[SiH3]O[Si:1]([SiH3])(O[SiH3])[H:2]", "etchant_smiles": "[O-:3]N", "numbered_atoms": "1 is the centre, 2 leaves it, and 3 or an atom like it attacks. Protons on N, O, S and halogens are free to move, so the names are of the starting forms.", "total_charge": -1, "method": {"search": "A learned potential (OrbMol-v2), with a correction for the solvent that we fitted to DFT, searched at random for the complexes, intermediates and saddles, with protons passing directly or by way of the other molecules. It kept only paths on which the named etchant breaks the named bond, though a water may bind the centre too, and which leave the cluster's other bonds whole. So an attack by another of the molecules, on another bond or on a capping group may be faster. Most of that search ran on a quicker network that we taught to copy the potential, which then refined the lowest. All structures are closed shells, so no path by way of radicals, or of the solid's own electrons and holes, was searched.", "structures_and_vibrations": "B3LYP-D4 in PySCF, in a C-PCM continuum of water with SMD's radii (but at least 2 Å for metals), then converged the lowest candidates, followed each saddle downhill to both its ends by relaxations in short steps, and gave the vibrations, by differences of its forces. Its basis is def2-SVP on H to F, and def2-TZVP on heavier atoms without the main groups' f functions, with diffuse functions on N, chalcogens and halogens. Every structure, vibration and energy here is from DFT or beyond. ", "energies": "Final energies are single points by PySCF, in the def2-TZVPD basis with density fitting, in SMD's continuum of water at 25 °C, with SMD18's radii for Br and I and at least 2 Å for each metal. Elements past Kr have def2's scalar-relativistic core potentials, and there is no other relativity, no spin–orbit coupling and no counterpoise correction. The second continuum is C-PCM, with 1.2 times the van der Waals radii (1.32 Å for H, and at least 2.4 Å for metals) and no surface tensions. The values in a vacuum are on the same structures. There most ions with two or more negative charges don't bind their last electrons, which only the basis holds in. CCSD(T) is a composite estimate of its basis limit in a vacuum, with ωB97M-V's solvation energy added: Hartree–Fock in quadruple zeta, MP2's correlation extrapolated from triple and quadruple zeta (both by PySCF), and Psi4's DLPNO-CCSD(T) less its local MP2 in triple zeta, with its normal cut-offs, but for a tight one on pairs and looser ones on triples. The bases are jun-cc-pV(n+d)Z for H, B to F and Al to Cl, cc-pwCVnZ for the d block, and aug-cc-pwCVnZ less its highest diffuse shell for the heavier p block, with core potentials from Cu on. The d block's outer cores and the heavier p block's d shells are correlated, and other cores are frozen. On 14 small reactions of ours, the local approximation was 0.014 eV (0.6% of their mean size) from canonical CCSD(T) on average, and at most 0.04 eV (3%), and bound every complex a little too weakly.", "charges_and_bond_orders": "Charges, Wiberg's bond orders (both in intrinsic atomic orbitals) and frontier levels are ωB97M-V's in SMD. Atoms are numbered by their lines in that point's own structure, and angles are in degrees.", "free_energies": "A free energy adds to each method's energy the zero-point and thermal terms of a rigid rotor and harmonic oscillator, with Grimme's free-rotor entropy for soft modes, at 1 mol/L. Each state is the lowest arrangement that was found for it, with no symmetry number or entropy of conformers, so values are for one bond. Changes of conformer and of hydrogen bonds, the moves of protons away from an intermediate's centre or within the reactants' and products' complexes, and a metal's uptake of water are all taken to be fast.", "barriers_and_rates": "The barrier is the largest rise in free energy along the path, from the separate reactants, their complex, or any intermediate that is reached before that rise's top. B3LYP-D4, with estimated thermal terms, judges which minima off the path are so reached. But where such a minimum seemed deep enough to raise the barrier, and its way in lay within about 30 kJ/mol of that top, ωB97M-V at 25 °C settles it for all methods. Every method's barrier is along the path that is lowest by ωB97M-V, which needn't be its own lowest. Rates are Eyring's, with no tunnelling or recrossing. The continuum is that of pure water at 25 °C at every temperature, which is a rough stand-in for a hot or concentrated bath, and its own entropy is counted in the energy. Bringing molecules together costs a gas's entropy here, so a barrier from the separate reactants probably grows too fast with temperature, by roughly 15 kJ/mol in 100 K, and these rates give no reliable activation energy."}, "known_errors": "These calculations missed their check against measurements, in every method. On 31 measured rates of molecules in water, ωB97M-V's barriers are 13 kJ/mol (17%) off on average, which is over a hundredfold in rate. It orders 49 of 53 clearly different pairs of molecules' rates rightly, but its differences are about as far off as the measured ones are large. Against 19 etch rates of Si, Ge and their compounds, each taken as one site's barrier, it's 27 kJ/mol (30%) off, and orders only 16 of 21 clear pairs rightly, so it doesn't predict selectivities. Its 22 activation energies are 30 kJ/mol (51%) too low on average. No molecule tested an oxidation, fluoride's attack on Si, or any bond of Si or Ge but Si–O, and nothing tested HfO₂, ZrO₂, a low-k film or any III–V compound but AlN. For Si–Si and Si–H bonds, ωB97M-V's barriers are 4 kJ/mol (5%) off on average against five etch rates of silicon, in baths with no oxidant. In our own tests, three new searches in place of the one, with an earlier and less thorough way of following them up, moved 102 barriers by 4 kJ/mol (6%) on average, 13 of them by over 10, and by at most 26. Converging and vibrating the structures again in a triple-zeta basis on every atom moved 21 smaller cases' barriers by 1.2 kJ/mol (1.4%) on average, and by at most 4. The forces leave out the grid's response. Adding it, on a finer grid, moved 34 structures' free energies by 0.3 kJ/mol on average (0.4% of a typical barrier), and by at most 3.", "separate_reactants": {"about": "The zero of every level is the cluster alone at 1 mol/L, and the etchant together with its waters at 1 mol/L, each in the continuum. The etchant's waters are arranged as in a further search, for forms with fewer hydrogen bonds, whose softer vibrations lower the free energy. ", "cluster": {"centre": "Si3", "centre's_charge": 1.24, "centre's_neighbours": [{"atoms": "Si3–H10", "group": "H, which leaves", "length_ang": 1.479, "bond_order": 0.88, "charge": -0.18}, {"atoms": "Si3–O2", "group": "O(Si)", "length_ang": 1.641, "bond_order": 0.73, "charge": -1.01, "hydrogen_bonds_accepted": 0, "angle_from_the_leaving_atom": 107}, {"atoms": "Si3–Si4", "group": "SiH₃", "length_ang": 2.351, "bond_order": 0.93, "charge": 0.31, "angle_from_the_leaving_atom": 114}, {"atoms": "Si3–O5", "group": "O(Si)", "length_ang": 1.641, "bond_order": 0.73, "charge": -1.01, "hydrogen_bonds_accepted": 0, "angle_from_the_leaving_atom": 107}], "highest_filled_eV": -9.711, "lowest_empty_eV": 0.897}, "etchant_with_its_waters": {"molecules": "H₂NO⁻ + 3 H₂O", "highest_filled_eV": -8.154, "imaginary_modes_counted_as_real_per_cm": ["20i"]}}, "mechanism": "associative: the centre takes a new group, and the bond breaks afterwards", "lowest_path_found": [{"point": "the reactants' complex", "molecules": "Si₄H₁₀O₂ + H₃NO + OH⁻ + 2 H₂O", "free_energy_at_25_C_kJ_per_mol": {"ωB97M-V": 34.3, "PBE0-D3(BJ)": 40.6, "r²SCAN-D4": 34.3, "LC-ωPBE-D3(BJ)": 39.9, "ωB97M-V in C-PCM": 38.1}, "energy_without_thermal_terms_by_ωB97M-V_kJ_per_mol": -48.2, "centre": "Si3", "centre's_charge": 1.23, "centre's_neighbours": [{"atoms": "Si3–H7", "group": "H, which leaves", "length_ang": 1.485, "bond_order": 0.86, "charge": -0.2}, {"atoms": "Si3–O2", "group": "O(Si)", "length_ang": 1.639, "bond_order": 0.74, "charge": -1.0, "hydrogen_bonds_accepted": 0, "angle_from_the_leaving_atom": 105}, {"atoms": "Si3–Si4", "group": "SiH₃", "length_ang": 2.349, "bond_order": 0.92, "charge": 0.32, "angle_from_the_leaving_atom": 112}, {"atoms": "Si3–O5", "group": "O(Si)", "length_ang": 1.648, "bond_order": 0.71, "charge": -1.01, "hydrogen_bonds_accepted": 0, "angle_from_the_leaving_atom": 106}]}, {"point": "held point 1", "what": "No lower saddle was found for this part, in which Si3–O8 forms. In its place this is the structure relaxed with Si3–O8 held apart, from which DFT falls to the bonded side when it's let go.", "force_left_on_that_bond_eV_per_ang": 0.1, "free_energy_at_25_C_kJ_per_mol": {"ωB97M-V": 36.1, "PBE0-D3(BJ)": 35.8, "r²SCAN-D4": 33.4, "LC-ωPBE-D3(BJ)": 38.2, "ωB97M-V in C-PCM": 43.0}, "energy_without_thermal_terms_by_ωB97M-V_kJ_per_mol": -32.9, "centre": "Si3", "centre's_charge": 1.22, "centre's_neighbours": [{"atoms": "Si3–H7", "group": "H, which leaves", "length_ang": 1.477, "bond_order": 0.89, "charge": -0.17}, {"atoms": "Si3–O2", "group": "O(Si)", "length_ang": 1.647, "bond_order": 0.72, "charge": -1.01, "hydrogen_bonds_accepted": 0, "angle_from_the_leaving_atom": 107}, {"atoms": "Si3–Si4", "group": "SiH₃", "length_ang": 2.348, "bond_order": 0.93, "charge": 0.32, "angle_from_the_leaving_atom": 114}, {"atoms": "Si3–O5", "group": "O(Si)", "length_ang": 1.649, "bond_order": 0.72, "charge": -1.01, "hydrogen_bonds_accepted": 0, "angle_from_the_leaving_atom": 106}, {"atoms": "Si3–O8", "group": "O(N)", "length_ang": 3.367, "bond_order": 0, "charge": -0.67, "hydrogen_bonds_accepted": 2, "angle_from_the_leaving_atom": 72}]}, {"point": "intermediate 1", "what": "an adduct", "molecules": "Si₄H₁₂NO₃⁻ + 3 H₂O", "free_energy_at_25_C_kJ_per_mol": {"ωB97M-V": -14.3, "PBE0-D3(BJ)": -6.1, "r²SCAN-D4": -11.1, "LC-ωPBE-D3(BJ)": -4.8, "ωB97M-V in C-PCM": -14.9}, "energy_without_thermal_terms_by_ωB97M-V_kJ_per_mol": -99.5, "centre": "Si3", "centre's_charge": 1.21, "centre's_neighbours": [{"atoms": "Si3–H7", "group": "H, which leaves", "length_ang": 1.499, "bond_order": 0.83, "charge": -0.23}, {"atoms": "Si3–O2", "group": "O(Si)", "length_ang": 1.79, "bond_order": 0.5, "charge": -1.04, "hydrogen_bonds_accepted": 0, "angle_from_the_leaving_atom": 92}, {"atoms": "Si3–Si4", "group": "SiH₃", "length_ang": 2.356, "bond_order": 0.89, "charge": 0.29, "angle_from_the_leaving_atom": 127}, {"atoms": "Si3–O5", "group": "O(Si)", "length_ang": 1.706, "bond_order": 0.64, "charge": -1.0, "hydrogen_bonds_accepted": 1, "angle_from_the_leaving_atom": 113}, {"atoms": "Si3–O8", "group": "O(N)", "length_ang": 1.822, "bond_order": 0.51, "charge": -0.62, "hydrogen_bonds_accepted": 1, "angle_from_the_leaving_atom": 89}]}, {"point": "saddle 1", "what": "Between the two ends of its descents, Si3–H7 breaks and H26 moves from O11 to H7.", "unstable_mode_per_cm": "1260i", "that_mode_mostly_changes": ["H7–H26", "O11–H26"], "free_energy_at_25_C_kJ_per_mol": {"ωB97M-V": 37.6, "PBE0-D3(BJ)": 41.0, "r²SCAN-D4": 29.5, "LC-ωPBE-D3(BJ)": 44.3, "ωB97M-V in C-PCM": 37.5}, "energy_without_thermal_terms_by_ωB97M-V_kJ_per_mol": -29.1, "centre": "Si3", "centre's_charge": 1.48, "centre's_neighbours": [{"atoms": "Si3–H7", "group": "H₂, which leaves", "length_ang": 2.448, "bond_order": 0.09, "charge": -0.38}, {"atoms": "Si3–O2", "group": "O(Si)", "length_ang": 1.635, "bond_order": 0.72, "charge": -1.01, "hydrogen_bonds_accepted": 0, "angle_from_the_leaving_atom": 83}, {"atoms": "Si3–Si4", "group": "SiH₃", "length_ang": 2.321, "bond_order": 0.91, "charge": 0.31, "angle_from_the_leaving_atom": 68}, {"atoms": "Si3–O5", "group": "O(Si)", "length_ang": 1.639, "bond_order": 0.72, "charge": -1.0, "hydrogen_bonds_accepted": 0, "angle_from_the_leaving_atom": 79}, {"atoms": "Si3–O8", "group": "O(N)", "length_ang": 1.694, "bond_order": 0.63, "charge": -0.66, "hydrogen_bonds_accepted": 0, "angle_from_the_leaving_atom": 172}], "other_changing_bonds": [{"atoms": "H7–H26", "length_ang": 1.047, "bond_order": 0.46}, {"atoms": "O11–H26", "length_ang": 1.211, "bond_order": 0.43}]}, {"point": "the products' complex", "molecules": "Si₄H₁₂NO₄⁻ + H₂ + 2 H₂O", "free_energy_at_25_C_kJ_per_mol": {"ωB97M-V": -94.2, "PBE0-D3(BJ)": -73.7, "r²SCAN-D4": -92.2, "LC-ωPBE-D3(BJ)": -80.3, "ωB97M-V in C-PCM": -100.0}, "energy_without_thermal_terms_by_ωB97M-V_kJ_per_mol": -159.4, "centre": "Si3", "centre's_charge": 1.5, "centre's_neighbours": [{"atoms": "Si3–H7", "group": "H₂, which leaves", "length_ang": 4.247, "bond_order": 0, "charge": 0.01}, {"atoms": "Si3–O2", "group": "O(Si)", "length_ang": 1.775, "bond_order": 0.51, "charge": -1.03, "hydrogen_bonds_accepted": 0}, {"atoms": "Si3–Si4", "group": "SiH₃", "length_ang": 2.356, "bond_order": 0.85, "charge": 0.26}, {"atoms": "Si3–O5", "group": "O(Si)", "length_ang": 1.702, "bond_order": 0.62, "charge": -1.0, "hydrogen_bonds_accepted": 1}, {"atoms": "Si3–O8", "group": "O(N)", "length_ang": 1.819, "bond_order": 0.51, "charge": -0.64, "hydrogen_bonds_accepted": 1}, {"atoms": "Si3–O10", "group": "OH", "length_ang": 1.686, "bond_order": 0.71, "charge": -0.92, "hydrogen_bonds_accepted": 0}]}], "barrier": {"at_25_C_kJ_per_mol": {"ωB97M-V": 51.9, "PBE0-D3(BJ)": 47.1, "r²SCAN-D4": 40.6, "LC-ωPBE-D3(BJ)": 49.2, "ωB97M-V in C-PCM": 52.4}, "range_over_the_methods_kJ_per_mol": 11.8, "that_range_as_percent_of_ωB97M-V's_barrier": 23, "by_ωB97M-V_it_runs": "from intermediate 1 to saddle 1", "its_parts_by_ωB97M-V_kJ_per_mol": {"energy_in_a_vacuum": 109.4, "the_continuum": -39.0, "zero_point_energy": -19.8, "thermal_enthalpy": -0.3, "minus_T_times_entropy": 1.5}, "the_same_rise_by_the_structures'_B3LYP-D4_kJ_per_mol": 47.6}, "rates": [{"celsius": 25, "barrier_by_ωB97M-V_kJ_per_mol": 51.9, "log10_of_the_rate_per_second_with_1_mol_per_L_of_etchant": {"ωB97M-V": 3.7, "PBE0-D3(BJ)": 4.5, "r²SCAN-D4": 5.7, "LC-ωPBE-D3(BJ)": 4.2, "ωB97M-V in C-PCM": 3.6}, "log10_of_the_dilute_rate_constant_from_the_separate_reactants_by_ωB97M-V_L_per_mol_s": 6.2}, {"celsius": 80, "barrier_by_ωB97M-V_kJ_per_mol": 52.1, "log10_of_the_rate_per_second_with_1_mol_per_L_of_etchant": {"ωB97M-V": 5.2, "PBE0-D3(BJ)": 5.0, "r²SCAN-D4": 6.0, "LC-ωPBE-D3(BJ)": 4.5, "ωB97M-V in C-PCM": 4.9}}], "another_path": {"mechanism": "associative: the centre takes a new group, and the bond breaks afterwards", "points": ["the reactants' complex", "held point 1", "intermediate 1", {"point": "held point 2", "what": "No lower saddle was found for this part, in which Si3–H7 breaks. In its place this is the structure relaxed with Si3–H7 held apart, from which DFT falls to the bonded side when it's let go.", "force_left_on_that_bond_eV_per_ang": 0.03, "free_energy_at_25_C_kJ_per_mol": {"ωB97M-V": 37.0, "PBE0-D3(BJ)": 48.5, "r²SCAN-D4": 39.9, "LC-ωPBE-D3(BJ)": 47.9, "ωB97M-V in C-PCM": 32.9}, "energy_without_thermal_terms_by_ωB97M-V_kJ_per_mol": -30.6, "centre": "Si3", "centre's_charge": 1.5, "centre's_neighbours": [{"atoms": "Si3–H7", "group": "H, which leaves", "length_ang": 3.219, "bond_order": 0.04, "charge": -0.65}, {"atoms": "Si3–O2", "group": "O(Si)", "length_ang": 1.63, "bond_order": 0.74, "charge": -1.01, "hydrogen_bonds_accepted": 0, "angle_from_the_leaving_atom": 78}, {"atoms": "Si3–Si4", "group": "SiH₃", "length_ang": 2.335, "bond_order": 0.91, "charge": 0.31, "angle_from_the_leaving_atom": 66}, {"atoms": "Si3–O5", "group": "O(Si)", "length_ang": 1.628, "bond_order": 0.74, "charge": -1.0, "hydrogen_bonds_accepted": 0, "angle_from_the_leaving_atom": 77}, {"atoms": "Si3–O8", "group": "O(N)", "length_ang": 1.681, "bond_order": 0.66, "charge": -0.66, "hydrogen_bonds_accepted": 0, "angle_from_the_leaving_atom": 174}]}, {"point": "intermediate 2", "what": "an intermediate with the bond broken and a new group on the centre", "molecules": "Si₄H₁₁NO₃ + H⁻ + 3 H₂O", "free_energy_at_25_C_kJ_per_mol": {"ωB97M-V": 36.8, "PBE0-D3(BJ)": 43.6, "r²SCAN-D4": 36.5, "LC-ωPBE-D3(BJ)": 45.1, "ωB97M-V in C-PCM": 36.4}, "energy_without_thermal_terms_by_ωB97M-V_kJ_per_mol": -32.0, "centre": "Si3", "centre's_charge": 1.5, "centre's_neighbours": [{"atoms": "Si3–H7", "group": "H, which leaves", "length_ang": 4.449, "bond_order": 0, "charge": -0.65}, {"atoms": "Si3–O2", "group": "O(Si)", "length_ang": 1.621, "bond_order": 0.75, "charge": -1.0, "hydrogen_bonds_accepted": 0, "angle_from_the_leaving_atom": 41}, {"atoms": "Si3–Si4", "group": "SiH₃", "length_ang": 2.331, "bond_order": 0.92, "charge": 0.35, "angle_from_the_leaving_atom": 111}, {"atoms": "Si3–O5", "group": "O(Si)", "length_ang": 1.638, "bond_order": 0.71, "charge": -1.0, "hydrogen_bonds_accepted": 1, "angle_from_the_leaving_atom": 70}, {"atoms": "Si3–O8", "group": "O(N)", "length_ang": 1.665, "bond_order": 0.72, "charge": -0.65, "hydrogen_bonds_accepted": 0, "angle_from_the_leaving_atom": 140}]}, {"point": "saddle 2", "what": "Between the two ends of its descents, H24 moves from O10 to O12 and H28 moves from O12 to H7.", "unstable_mode_per_cm": "1239i", "that_mode_mostly_changes": ["H7–H28", "O12–H28"], "free_energy_at_25_C_kJ_per_mol": {"ωB97M-V": 39.7, "PBE0-D3(BJ)": 44.5, "r²SCAN-D4": 31.6, "LC-ωPBE-D3(BJ)": 49.8, "ωB97M-V in C-PCM": 36.8}, "energy_without_thermal_terms_by_ωB97M-V_kJ_per_mol": -22.5, "centre": "Si3", "centre's_charge": 1.51, "centre's_neighbours": [{"atoms": "Si3–H7", "group": "H₂, which leaves", "length_ang": 2.745, "bond_order": 0.04, "charge": -0.38}, {"atoms": "Si3–O2", "group": "O(Si)", "length_ang": 1.645, "bond_order": 0.71, "charge": -1.01, "hydrogen_bonds_accepted": 0, "angle_from_the_leaving_atom": 173}, {"atoms": "Si3–Si4", "group": "SiH₃", "length_ang": 2.328, "bond_order": 0.9, "charge": 0.3, "angle_from_the_leaving_atom": 64}, {"atoms": "Si3–O5", "group": "O(Si)", "length_ang": 1.631, "bond_order": 0.74, "charge": -1.0, "hydrogen_bonds_accepted": 0, "angle_from_the_leaving_atom": 76}, {"atoms": "Si3–O8", "group": "O(N)", "length_ang": 1.671, "bond_order": 0.66, "charge": -0.67, "hydrogen_bonds_accepted": 0, "angle_from_the_leaving_atom": 79}], "other_changing_bonds": [{"atoms": "H7–H28", "length_ang": 1.048, "bond_order": 0.46}, {"atoms": "O12–H28", "length_ang": 1.21, "bond_order": 0.43}]}, "the products' complex"], "barrier_at_25_C_kJ_per_mol": {"ωB97M-V": 53.9, "PBE0-D3(BJ)": 54.6, "r²SCAN-D4": 50.9, "LC-ωPBE-D3(BJ)": 54.6, "ωB97M-V in C-PCM": 51.7}}, "other_minima": [{"point": "intermediate 3", "what": "an adduct", "molecules": "Si₄H₁₁O₃⁻ + H₃NO + 2 H₂O", "free_energy_at_25_C_kJ_per_mol": {"ωB97M-V": 3.2, "PBE0-D3(BJ)": 9.4, "r²SCAN-D4": 5.8, "LC-ωPBE-D3(BJ)": 11.9, "ωB97M-V in C-PCM": -6.1}, "energy_without_thermal_terms_by_ωB97M-V_kJ_per_mol": -85.6, "centre": "Si3", "centre's_charge": 1.23, "centre's_neighbours": [{"atoms": "Si3–H7", "group": "H, which leaves", "length_ang": 1.495, "bond_order": 0.83, "charge": -0.23}, {"atoms": "Si3–O2", "group": "O(Si)", "length_ang": 1.712, "bond_order": 0.63, "charge": -1.0, "hydrogen_bonds_accepted": 1, "angle_from_the_leaving_atom": 118}, {"atoms": "Si3–Si4", "group": "SiH₃", "length_ang": 2.357, "bond_order": 0.89, "charge": 0.27, "angle_from_the_leaving_atom": 126}, {"atoms": "Si3–O5", "group": "O(Si)", "length_ang": 1.842, "bond_order": 0.46, "charge": -1.04, "hydrogen_bonds_accepted": 0, "angle_from_the_leaving_atom": 89}, {"atoms": "Si3–O10", "group": "OH", "length_ang": 1.777, "bond_order": 0.56, "charge": -0.9, "hydrogen_bonds_accepted": 1, "angle_from_the_leaving_atom": 88}]}], "net_reaction": {"about": "That bond's reaction with the neutral reagent, between separate molecules in the continuum with no explicit water, each at 1 mol/L but for water, which is pure. Against eight measured equilibria, ωB97M-V's net reactions are 28 kJ/mol (109%) too favourable for the four in which HF replaces a borate's OH, and 6 (47%) off on average for the rest.", "smiles": "NO + [SiH3]O[SiH]([SiH3])O[SiH3] >> NO[Si]([SiH3])(O[SiH3])O[SiH3] + [H][H]", "free_energy_at_25_C_kJ_per_mol": {"ωB97M-V": -82.8, "PBE0-D3(BJ)": -71.4, "r²SCAN-D4": -86.9, "LC-ωPBE-D3(BJ)": -75.9, "CCSD(T)": -82.1, "ωB97M-V in C-PCM": -86.2}, "energy_without_thermal_terms_by_ωB97M-V_kJ_per_mol": -87.8}, "other_saddles_or_held_points": {"about": "These are the structures' own B3LYP-D4 energies, with no thermal terms, above the reactants' complex. None is on the paths above.", "list": [{"between": ["intermediate 3", "an adduct"], "is_a_saddle": true, "energy_kJ_per_mol": 14.8, "changing_bonds_ang": ["Si–O 2.51"]}, {"between": ["the reactants' complex", "intermediate 3"], "is_a_saddle": true, "energy_kJ_per_mol": 15.0, "changing_bonds_ang": ["Si–O 2.52", "O–H 1.23", "O–H 1.20"]}, {"between": ["intermediate 1", "an adduct"], "is_a_saddle": true, "energy_kJ_per_mol": 23.0, "changing_bonds_ang": ["Si–O 1.95", "N–H 1.29", "O–H 1.20"]}, {"between": ["the products' complex", "an adduct"], "is_a_saddle": true, "energy_kJ_per_mol": 43.4, "changing_bonds_ang": ["Si–H 1.86", "H–H 1.00", "N–H 1.31"]}]}, "starts_in_the_search": 8367, "series": ["Si–H, with SiH₃ or OSiH₃ on the centre, in which what changes is the number of OSiH₃ groups on the centre", "Si(OSiH₃)₂(SiH₃)–H with each etchant"], "structures_ang": {"the separate cluster": ["Si -0.130 -2.521 0.706", "O -0.187 -1.541 -0.617", "Si -0.222 -0.019 -1.230", "Si -2.047 1.151 -0.322", "O 1.175 0.759 -0.861", "Si 2.127 1.476 0.278", "H 1.213 -2.439 1.330", "H -1.158 -2.097 1.688", "H -0.397 -3.907 0.261", "H -0.267 -0.149 -2.703", "H -3.322 0.463 -0.657", "H -2.097 2.537 -0.858", "H -1.918 1.218 1.158", "H 3.106 2.340 -0.419", "H 1.288 2.294 1.187", "H 2.836 0.436 1.060"], "the reactants' complex": ["Si -2.496 0.829 -0.558", "O -2.184 -0.640 0.124", "Si -1.228 -1.477 1.159", "Si -0.469 -0.158 2.948", "O 0.027 -2.136 0.319", "Si 1.625 -2.542 0.355", "H -2.061 -2.617 1.619", "O 0.392 0.939 0.275", "N 0.619 2.337 0.444", "O -0.331 -1.665 -2.713", "O 1.271 2.946 -2.248", "O 1.274 0.287 -2.056", "H -1.688 1.058 -1.773", "H -3.928 0.798 -0.949", "H -2.307 1.930 0.414", "H -0.954 1.242 2.855", "H 1.014 -0.163 3.034", "H -0.985 -0.717 4.232", "H 2.457 -1.376 0.727", "H 2.003 -3.027 -0.990", "H 1.835 -3.622 1.350", "H -0.265 2.718 0.798", "H 1.286 2.430 1.216", "H -0.541 -2.050 -1.849", "H 0.306 -0.907 -2.479", "H 1.061 2.999 -1.283", "H 1.324 1.951 -2.345", "H 0.769 0.689 -0.650", "H 2.175 -0.057 -1.976"], "held point 1": ["Si -1.830 0.216 -1.747", "O -1.522 0.266 -0.128", "Si -0.653 0.976 1.078", "Si 1.495 1.585 0.351", "O -1.460 2.329 1.567", "Si -2.130 3.737 1.031", "H -0.664 0.056 2.233", "O 1.287 -1.674 0.339", "N 1.775 -1.899 -0.984", "O -0.247 -3.366 -2.081", "O -1.036 -2.715 0.614", "O 3.210 -1.690 2.027", "H -0.561 0.099 -2.503", "H -2.529 1.461 -2.151", "H -2.695 -0.954 -2.011", "H 1.557 3.068 0.208", "H 2.525 1.193 1.348", "H 1.839 1.009 -0.974", "H -1.427 4.201 -0.190", "H -2.002 4.750 2.103", "H -3.562 3.518 0.717", "H 2.694 -2.350 -0.904", "H 1.970 -0.980 -1.399", "H 0.560 -2.832 -1.796", "H -0.789 -3.325 -1.269", "H -1.643 -1.963 0.546", "H -0.099 -2.291 0.507", "H 3.501 -0.771 2.118", "H 2.437 -1.655 1.349"], "intermediate 1": ["Si 2.761 -2.075 1.930", "O 1.370 -1.625 1.224", "Si 0.628 -0.134 0.566", "Si -0.996 -0.341 2.260", "O 0.358 -0.883 -0.943", "Si 0.976 -2.309 -1.501", "H 1.926 0.612 0.638", "O -0.187 1.393 -0.001", "N 0.425 2.075 -1.097", "O -1.397 4.108 -1.582", "O -2.798 1.825 -0.408", "O -2.171 -0.359 -2.107", "H 3.052 -3.497 1.605", "H 2.689 -1.953 3.413", "H 3.912 -1.249 1.467", "H -0.335 -0.319 3.599", "H -2.088 0.675 2.318", "H -1.667 -1.672 2.158", "H 0.599 -2.376 -2.937", "H 2.456 -2.356 -1.407", "H 0.399 -3.492 -0.819", "H 0.516 1.392 -1.859", "H 1.385 2.300 -0.809", "H -0.663 3.439 -1.464", "H -2.160 3.631 -1.211", "H -3.309 1.658 0.398", "H -1.846 1.670 -0.152", "H -2.546 0.368 -1.569", "H -1.287 -0.505 -1.709"], "saddle 1": ["Si -2.375 0.797 -0.622", "O -0.921 0.040 -0.728", "Si 0.685 0.261 -0.948", "Si 2.086 -0.659 0.657", "O 1.040 1.802 -1.380", "Si 1.290 3.276 -0.679", "H 0.519 1.409 1.208", "O 1.018 -0.494 -2.427", "N 0.708 -1.898 -2.377", "O -1.664 -1.956 1.886", "O -0.985 0.500 2.626", "O -0.312 -3.377 -0.114", "H -3.316 -0.080 0.108", "H -2.246 2.096 0.078", "H -2.901 1.041 -1.989", "H 3.077 0.371 1.065", "H 2.874 -1.805 0.106", "H 1.370 -1.160 1.852", "H 1.707 4.173 -1.787", "H 2.378 3.233 0.324", "H 0.049 3.813 -0.079", "H 0.011 -2.042 -3.114", "H 1.559 -2.369 -2.700", "H -1.563 -2.485 2.690", "H -1.416 -1.019 2.159", "H -0.187 0.998 1.864", "H -1.732 1.117 2.626", "H -0.761 -2.793 0.537", "H 0.010 -2.792 -0.839"], "the products' complex": ["Si 2.816 -2.417 -0.406", "O 1.772 -1.299 0.146", "Si 0.127 -0.771 -0.260", "Si -0.475 -1.489 1.902", "O 0.635 0.838 -0.480", "Si 2.170 1.438 -0.374", "H 0.001 2.204 2.769", "O -1.623 -0.344 -0.514", "N -2.048 -0.165 -1.876", "O 0.149 -1.668 -1.687", "O -1.231 2.924 -0.724", "O -3.039 1.431 0.885", "H 2.234 -3.788 -0.384", "H 4.015 -2.419 0.476", "H 3.281 -2.146 -1.794", "H 0.460 -0.965 2.941", "H -1.852 -1.184 2.392", "H -0.344 -2.978 1.964", "H 2.055 2.883 -0.698", "H 2.739 1.319 0.989", "H 3.096 0.825 -1.357", "H -1.972 2.591 -0.177", "H -3.040 -0.418 -1.882", "H -3.952 1.322 0.581", "H -0.646 -1.425 -2.209", "H -0.579 2.192 -0.671", "H -0.208 1.964 2.078", "H -2.013 0.844 -2.063", "H -2.527 0.702 0.434"], "held point 2": ["Si 0.956 2.338 -0.209", "O 0.308 0.826 -0.291", "Si 0.290 -0.600 -1.081", "Si -0.441 -2.359 0.269", "O -0.513 -0.476 -2.492", "Si -1.825 0.141 -3.276", "H -2.769 -0.300 -0.122", "O 1.846 -0.907 -1.638", "N 2.790 -1.018 -0.555", "O 2.196 -0.783 2.265", "O -2.291 1.109 1.744", "O 0.140 0.984 2.949", "H -0.011 3.225 0.474", "H 1.218 2.847 -1.578", "H 2.229 2.298 0.547", "H -0.882 -1.921 1.612", "H 0.686 -3.320 0.448", "H -1.538 -3.097 -0.408", "H -2.961 -0.806 -3.208", "H -2.209 1.450 -2.701", "H -1.429 0.324 -4.694", "H 3.512 -0.322 -0.766", "H 3.234 -1.933 -0.685", "H -0.753 0.985 2.512", "H 2.336 -0.812 1.290", "H -2.497 0.483 0.931", "H -3.026 0.955 2.357", "H -0.044 0.852 3.891", "H 1.449 -0.162 2.415"], "intermediate 2": ["Si 0.385 2.791 -0.284", "O -0.082 1.259 -0.665", "Si 0.149 -0.217 -1.293", "Si -1.012 -0.523 -3.292", "O -0.327 -1.297 -0.157", "Si 0.068 -2.687 0.653", "H -2.391 1.784 1.763", "O 1.756 -0.443 -1.662", "N 2.675 -0.221 -0.569", "O 2.011 0.177 2.211", "O -3.104 -0.248 0.470", "O -0.649 0.513 2.947", "H -0.687 3.726 -0.691", "H 1.634 3.113 -1.018", "H 0.627 2.899 1.170", "H -2.466 -0.355 -3.041", "H -0.765 -1.888 -3.822", "H -0.573 0.480 -4.296", "H -0.693 -3.812 0.063", "H 1.521 -2.944 0.531", "H -0.310 -2.516 2.073", "H 3.286 0.533 -0.897", "H 3.255 -1.065 -0.552", "H -1.361 1.047 2.447", "H 2.130 0.072 1.240", "H -2.260 -0.697 0.295", "H -2.830 0.576 0.982", "H -1.036 -0.372 3.034", "H 1.048 0.319 2.361"], "saddle 2": ["Si 1.988 2.122 3.270", "O 2.077 0.931 2.137", "Si 1.159 0.133 1.028", "Si 0.651 1.585 -0.721", "O 2.042 -1.171 0.605", "Si 2.132 -2.419 -0.470", "H -0.247 -0.960 -1.061", "O -0.177 -0.477 1.825", "N -0.995 0.649 2.229", "O -3.528 -0.291 -2.720", "O -2.645 -0.693 -0.064", "O -1.020 -1.014 -3.181", "H 3.373 2.451 3.682", "H 1.338 3.330 2.708", "H 1.222 1.654 4.451", "H 1.320 1.158 -1.976", "H 1.182 2.945 -0.396", "H -0.804 1.734 -0.951", "H 3.377 -3.153 -0.128", "H 0.983 -3.340 -0.329", "H 2.241 -1.929 -1.862", "H -1.192 0.480 3.219", "H -1.877 0.506 1.724", "H -2.590 -0.560 -2.970", "H -4.097 -0.988 -3.080", "H -1.708 -0.818 -0.353", "H -3.110 -0.546 -0.917", "H -0.590 -0.982 -2.051", "H -0.504 -0.339 -3.649"], "intermediate 3": ["Si -2.172 -0.621 -1.384", "O -0.715 -0.399 -0.634", "Si -0.264 0.886 0.403", "Si 0.395 2.887 -0.653", "O -1.973 1.555 0.249", "Si -3.109 1.901 1.355", "H -0.484 0.710 1.872", "O 1.889 -1.793 2.200", "N 1.919 -2.957 1.374", "O 1.383 0.266 0.647", "O 2.882 -0.296 -1.766", "O 1.163 -2.350 -1.241", "H -1.999 -1.864 -2.183", "H -3.294 -0.858 -0.444", "H -2.521 0.467 -2.327", "H -0.357 3.113 -1.924", "H 1.844 3.016 -1.004", "H 0.085 4.065 0.212", "H -4.391 2.218 0.670", "H -2.741 3.079 2.193", "H -3.362 0.766 2.290", "H 2.855 -3.360 1.482", "H 1.276 -3.627 1.807", "H 1.678 -1.029 1.581", "H 1.938 0.205 -0.156", "H 2.352 -1.128 -1.661", "H 3.797 -0.554 -1.578", "H 0.467 -1.679 -1.053", "H 1.461 -2.621 -0.328"]}, "run_times": ["search by a learned potential (OrbMol-v2) plus a model of solvation (29 atoms): 774 s on 32 vCPUs (AMD EPYC).", "convergence of saddles, with the descents to their ends, by B3LYP-D4 in C-PCM water, in PySCF, 8 runs (29 atoms): 488 to 1,201 s each on 8 vCPUs (AMD EPYC).", "relaxation of the lowest candidates by B3LYP-D4 in C-PCM water, in PySCF, 6 runs (19 to 29 atoms): 366 to 1,289 s each on 8 vCPUs (AMD EPYC, Intel Xeon).", "vibrations by B3LYP-D4 in C-PCM water, in PySCF, 9 runs (29 atoms): 388 to 1,242 s each on 32 vCPUs (AMD EPYC, Intel Xeon).", "def2-TZVPD single points in PySCF, in four functionals in SMD water, and in ωB97M-V also in C-PCM and a vacuum, 16 runs (2 to 29 atoms): 5 to 1,969 s each on 4 vCPUs (AMD EPYC, Intel Xeon).", "search by a learned potential (OrbMol-v2) plus a model of solvation, 3 runs (13 to 19 atoms): 148 to 270 s each on 16 vCPUs (AMD EPYC).", "relaxation of the lowest candidates by B3LYP-D4 in C-PCM water, in PySCF, 4 runs (2 to 16 atoms): 12 to 212 s each on 4 vCPUs (AMD EPYC).", "vibrations by B3LYP-D4 in C-PCM water, in PySCF, 2 runs (16 to 19 atoms): 169 to 278 s each on 16 vCPUs (AMD EPYC).", "vibrations by B3LYP-D4 in C-PCM water, in PySCF, 3 runs (2 to 13 atoms): 4 to 181 s each on 4 vCPUs (AMD EPYC).", "search by a learned potential (OrbMol-v2) plus a model of solvation, 2 runs (2 to 5 atoms): 13 to 72 s each on 4 vCPUs (AMD EPYC)."]}